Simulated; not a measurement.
{"formula": "Fe3CoAs8", "space_group": "P2/m", "property": "relaxed structure and formation energy", "method": {"name": "r²SCAN", "program": "dft", "known_error": "On magnetic metals in our tests, it missed measured formation enthalpies by 0.08 eV per atom and volumes by 2% on average. Its competing phases and elements may have used any of our builds. Put on one zero, their energies agreed within 0.13 meV per atom in nine of ten, but about one magnetic run in fifty ended in another state."}, "notes": ["A learned potential took the relaxation's first steps, and DFT finished it. No distortion of lower symmetry was looked for, except any that an order of spins or orbitals brings, so the crystal may be unstable against one.", "The hull is built from a list of measured and predicted phases of these elements, in the same method. Most of those were relaxed by a learned potential and then loosely by DFT, which in a few left the potential's cell as it was.", "In our tests the cohesive energies of 22 transition metals missed by 0.4 eV per atom on average, and a compound carries its elements' errors in proportion.", "The states at the Fermi level are averaged over about 0.1 eV.", "A label such as Fe1 counts that element's sites, in the structure's order.", "Our list of phases has no other structure of this formula, so none was compared.", "r²SCAN puts the magnetic metals Cr, Fe and Co too low in energy beside many of their compounds, so one that has been made can seem unstable, most of all where that element is among its competing phases. In our tests, the formation energies of CoSb, Co₂P, Zr₂Co, HfCo₂, FeGe, FeSi and Cr₃Si lay about 0.1 to 0.2 eV per atom above measured ones, but those of Pt's alloys with Cr or Fe (CrPt₃, FePt, FePt₃ and Fe₃Pt) lay about as far below.", "r²SCAN can give a metal moments that are too large, or that the real one lacks, and can choose the wrong order."], "caution": "Some of these results are doubtful; see the notes after them.", "values": {"formation_energy_eV_per_atom": -0.174, "energy_above_hull_meV_per_atom": 6, "cohesive_energy_eV_per_atom": 3.65, "band_gap_eV": 0.0, "states_at_fermi_level_per_eV_per_atom": 0.12, "unenhanced_sommerfeld_coefficient_mJ_per_K2_per_mol_of_atoms": 0.29, "density_g_per_cm3": 7.48, "volume_Å3_per_atom": 15.28, "magnetic_order": "ferrimagnetic", "kind_of_order_is_decided_in_this_method": true, "net_moment_μB_per_formula_unit": 0.55, "dimensions_of_bonding": 3, "is_polar": false, "nearest_neighbours_Å": {"Fe–As": 2.34, "Co–As": 2.38}, "neighbours": {"Fe1 and Fe2": "6 As at 2.34 to 2.38 Å [FeAs₆ octahedron, angles 77 to 103°]", "Co": "6 As at 2.38 Å [CoAs₆ octahedron, angles 77 to 103°]", "As1": "2 Fe at 2.37 Å, 1 Co at 2.38 Å and 1 As at 2.47 Å", "As2 and As3": "3 Fe at 2.35 to 2.38 Å and 1 As at 2.47 to 2.48 Å", "As4": "1 Fe at 2.34 Å, 2 Co at 2.38 Å and 1 As at 2.48 Å"}, "shortest_distances_of_other_pairs_Å": {"Fe–Fe": 2.94, "Co–Co": 2.94}, "lowest_mixture_of_other_formulas": [{"formula": "FeAs2", "space_group": "Pnnm", "share_of_atoms": 0.5, "formation_energy_eV_per_atom": -0.134, "structure_is_from": "the Materials Project"}, {"formula": "CoAs3", "space_group": "Im-3", "share_of_atoms": 0.333, "formation_energy_eV_per_atom": -0.285, "structure_is_from": "the Materials Project"}, {"formula": "FeAs", "space_group": "Pnma", "share_of_atoms": 0.167, "formation_energy_eV_per_atom": -0.105, "structure_is_from": "the Materials Project"}], "energy_above_that_mixture_meV_per_atom": 6}, "structure": {"cell": {"a": 5.225, "b": 2.943, "c": 11.924, "beta": 90.1}, "sites": [["Fe", "1a", 0, 0, 0], ["Fe", "2n", 0.4988, 0.5, 0.749], ["Co", "1c", 0, 0, 0.5], ["As", "2m", 0.1788, 0, 0.3169], ["As", "2m", 0.1797, 0, 0.819], ["As", "2n", 0.3212, 0.5, 0.0684], ["As", "2n", 0.3211, 0.5, 0.5684]], "relaxed_in": "r²SCAN", "before_relaxation": {"source": "a guess, made by putting other elements into another crystal's structure, and relaxing or resizing it with learned potentials", "space_group": "P2/m", "cell": {"a": 5.242, "b": 2.902, "c": 11.889, "beta": 90.01}, "sites": [["Fe", "1a", 0, 0, 0], ["Fe", "2n", 0.4986, 0.5, 0.7486], ["Co", "1c", 0, 0, 0.5], ["As", "2m", 0.1798, 0, 0.3169], ["As", "2m", 0.18, 0, 0.8189], ["As", "2n", 0.321, 0.5, 0.0688], ["As", "2n", 0.3214, 0.5, 0.5688]]}}, "notes_on_the_results": {"notes": ["Through its 6 As, Fe1 shares edges with 2 Fe, and corners with 8 Fe (Fe–As–Fe 126 to 127°). Through its 6 As, Fe2 shares edges with 2 Fe, and corners with 4 Fe (Fe–As–Fe 126 to 127°) and 4 Co. Through its 6 As, Co shares edges with 2 Co, and corners with 8 Fe.", "The formation energy is relative to ferromagnetic bcc Fe, ferromagnetic fcc Co (lower in r²SCAN than its usual form) and black As (not its usual form).", "The relaxed crystal is itself among the listed phases, one built by analogy with a form of Fe₃NiAs₈.", "In its magnetic order, a distortion shifts atoms by up to 0.01 Å, which is averaged out in the structure that is given."]}, "run_times": {"relaxation_and_ground_state": ["The learned potential PET-OMat, first guess at the structure, which DFT may not use (12 atoms): 10 s on 4 vCPUs (AMD EPYC).", "r²SCAN single point, 3 runs (12 atoms): from 16 s to 25 s (both of those: 48 k-points, spin-polarised) on 4 vCPUs (AMD EPYC), summing to 62 s.", "r²SCAN single point, 39 runs (spin-polarised): from 13 s (12 atoms, 240 k-points, light settings) to 2.1 min (24 atoms, 280 k-points) on 16 vCPUs (AMD EPYC), summing to 24 min.", "r²SCAN relaxation, 8 runs (spin-polarised): from 29 s (12 atoms, 216 k-points, 7 steps) to 2.6 min (24 atoms, 120 k-points, 7 steps) on 16 vCPUs (AMD EPYC), summing to 10 min.", "r²SCAN single point with band energies (24 atoms, 280 k-points, bands at 346 k-points, spin-polarised): 3.9 min on 16 vCPUs (AMD EPYC).", "Together these used 10 vCPU-hours."]}}